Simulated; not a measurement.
{"formula": "CeRu2Si2", "space_group": "I4/mmm", "property": "the elastic constants, and the bulk, shear and Young's moduli", "method": {"name": "small strains, starting from the crystal as relaxed in PBE", "program": "our DFT code", "run_in": "PBE", "as_run": ["Our DFT code strained the relaxed crystal, in PBE."], "in_general": "The cell is strained slightly along each independent direction, its atoms are relaxed, and the elastic constants are read from the stresses, in the ground state's own method and magnetic order. The moduli are Hill's means for a dense polycrystal at 0 K. They say how a perfect crystal gives at first, and nothing of when it yields or breaks. Our DFT code, VASP or ABINIT gives the forces and stresses, and our own scripts fit the constants to them. Outside our DFT code they also relax the atoms, and they correct VASP's stress for its cutoff."}, "notes": ["Our DFT code strained the relaxed crystal, in PBE."], "caution": "Some of these results are doubtful; see the notes after them.", "values": {"bulk_modulus_in_GPa": null, "shear_modulus_in_GPa": null, "Young's_modulus_in_GPa": null}, "structure": {"cell": {"a": 4.198, "c": 9.708}, "sites": [["Ce", "2a", 0, 0, 0], ["Ru", "4d", 0, 0.5, 0.25], ["Si", "4e", 0, 0, 0.368]], "relaxed_in": "PBE", "starting_structure": "a measured one from the Crystallography Open Database"}, "notes_on_the_results": {"notes": ["Stiffness: no reliable result. A strained cell lies 2.2 meV per atom lower than it would if its stress were linear in the strain, so the stresses give no reliable elastic constants. That can happen where a strain lets an open shell's orbitals or spins settle into another state, or where the crystal is near an instability.", "A linear fit to the stresses all the same gives, in GPa, C₁₁ = 237, C₁₂ = 129, C₁₃ = 86.5, C₃₃ = 225, C₄₄ = 72.7, C₆₆ = 114 (atoms relaxed under strains of about 2%, x along a and y in the plane of a and b). Hill's mean of those gives a bulk modulus of 144 GPa and a shear modulus of 76.2 GPa. These numbers may be far off, and don't count as results."]}, "run_times": {"this_calculation": ["Our DFT code, PBE relaxation in a fixed cell for the elastic constants, 8 runs (10 atoms, 1,792 k-points, spin-polarised): from 28 s (2 steps) to 2.9 min (3 steps) on 16 vCPUs (AMD EPYC), summing to 16 min."]}}